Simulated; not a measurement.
{"formula": "AgAuGa2Te4", "space_group": "I-4", "property": "Raman spectrum", "method": {"name": "harmonic modes at Γ, from force constants by displacements in r²SCAN+rVV10, and Born charges and Raman tensors by perturbation theory in r²SCAN, with Placzek's formula for a powder's areas at 532 nm and 300 K, off resonance", "program": "The DFT code, with our own scripts for the modes, their symmetries and their areas", "known_error": "In our tests on 40 insulators, half of 110 measured Raman lines were met within 1.4%, and nine in ten within 7%."}, "notes": ["Strongest means of largest area. Widths aren't calculated, and a narrow line may stand taller.", "Only a few kinds of bond are examined in naming a mode's motion, so it may also stretch others.", "Stability away from Γ wasn't calculated.", "The values leave out spin–orbit coupling.", "The remaining notes are on the crystal's structure and ground state.", "The ground state's two gaps alone don't show whether spin–orbit coupling has inverted the bands.", "r²SCAN+rVV10 puts Cu's and Ag's filled d levels too high, so such a compound's gap is typically 0.6 to 1.1 eV too narrow, and can close.", "With spin–orbit coupling a gap in r²SCAN+rVV10 is usually too narrow, unless the bands are inverted, so it needn't be nearer the real one than the gap without."], "caution": "Some of these results are doubtful; see the notes after them.", "values": {"lines_allowed_by_symmetry": 15, "strongest_line_cm-1": null, "strongest_line_percent_of_area": null, "strongest_line_efficiency_1e-9_per_cm_per_sr": null, "total_efficiency_1e-9_per_cm_per_sr": null, "lines": [{"frequency_cm-1": 21, "symmetry": "E", "area_percent_of_strongest": null, "kinetic_energy_and_motion": "Au 41%, Te 32%, Ag 22%"}, {"frequency_cm-1": 39, "symmetry": "B", "area_percent_of_strongest": null, "kinetic_energy_and_motion": "Au 56%, Te 26%, Ga 18%"}, {"frequency_cm-1": 56, "symmetry": "B", "area_percent_of_strongest": null, "kinetic_energy_and_motion": "Ag 52%, Te 30%"}, {"frequency_cm-1": 62, "symmetry": "E", "area_percent_of_strongest": null, "kinetic_energy_and_motion": "Te 48%, Ga 30%"}, {"frequency_cm-1": 107, "symmetry": "E", "area_percent_of_strongest": null, "kinetic_energy_and_motion": "Te 39%, Au 23%, Ag 23%; stretches Au–Te"}, {"frequency_cm-1": 122, "symmetry": "B", "area_percent_of_strongest": null, "kinetic_energy_and_motion": "Te 63%, Au 18%, Ga 16%; stretches Au–Te"}, {"frequency_cm-1": 130, "symmetry": "A", "area_percent_of_strongest": null, "kinetic_energy_and_motion": "Te 100%"}, {"frequency_cm-1": 136, "symmetry": "A", "area_percent_of_strongest": null, "kinetic_energy_and_motion": "Te 100%"}, {"frequency_cm-1": 138, "symmetry": "B", "area_percent_of_strongest": null, "kinetic_energy_and_motion": "Te 58%, Ag 34%"}, {"frequency_cm-1": 140, "symmetry": "E", "area_percent_of_strongest": null, "kinetic_energy_and_motion": "Te 63%, Ag 30%"}, {"frequency_cm-1": 144, "symmetry": "A", "area_percent_of_strongest": null, "kinetic_energy_and_motion": "Te 100%"}, {"frequency_cm-1": 197, "symmetry": "E", "area_percent_of_strongest": null, "kinetic_energy_and_motion": "Ga 60%, Te 40%; stretches Ga–Te"}, {"frequency_cm-1": 199, "symmetry": "B", "area_percent_of_strongest": null, "kinetic_energy_and_motion": "Ga 56%, Te 44%; stretches Ga–Te"}, {"frequency_cm-1": 202, "symmetry": "E", "area_percent_of_strongest": null, "kinetic_energy_and_motion": "Ga 75%, Te 25%; stretches Ga–Te"}, {"frequency_cm-1": 204, "symmetry": "B", "area_percent_of_strongest": null, "kinetic_energy_and_motion": "Ga 74%, Te 26%; stretches Ga–Te"}], "optical_modes_by_where_symmetry_allows_them": {"Raman": "3A", "Raman and infrared": "6B + 6E"}, "mean_electronic_permittivity": null}, "structure": {"cell": {"a": 6.271, "c": 12.132}, "sites": [["Ag", "2a", 0, 0, 0], ["Au", "2c", 0, 0.5, 0.25], ["Ga", "2b", 0, 0, 0.5], ["Ga", "2d", 0, 0.5, 0.75], ["Te", "8g", 0.2358, 0.2479, 0.6259]], "relaxed_in": "r²SCAN+rVV10", "starting_structure": "a calculated one from the Open Quantum Materials Database"}, "ground_state": {"method": "r²SCAN+rVV10", "program": "dft", "energy_above_hull_meV_per_atom": 21, "magnetic_order": "none"}, "notes_on_the_results": {"notes": ["In r²SCAN+rVV10 the crystal has almost no gap, so any laser would be in resonance.", "In r²SCAN+rVV10 the least direct gap is only 0.29 eV, under our limit of 0.3 eV, below which the response to a field may not be converged.", "In r²SCAN+rVV10 the least direct gap is only 0.29 eV, under our limit of 0.7 eV, below which a response of third order depends strongly on the gap, and may not be converged. So the lines' areas, the permittivity and any longitudinal frequency are unsettled, and nothing that rests on them counts as a value.", "Its lines under 50 cm⁻¹ aren't counted among the strongest, in the shares or in the efficiencies. They lie close to the laser's own line, and their areas go nearly as the inverse square of an unsure frequency. As calculated, and in percent of the strongest line above 50 cm⁻¹, those areas are 19 at 21 and 43 at 39 cm⁻¹.", "By the unsettled areas, the line of largest area above 50 cm⁻¹, at 136 cm⁻¹ and of symmetry A, has an efficiency of 28853 × 10⁻⁹ per cm and steradian, and 39% of the area of all the transverse lines above 50 cm⁻¹. Together, they have 74190 × 10⁻⁹ per cm and steradian.", "The line at 130 cm⁻¹ is 77% as strong as the strongest, so the calculation's error could make them change places.", "In the vibration at 136 cm⁻¹, with the largest move of an atom taken as 0.1 Å, the first-order changes of length include −0.01 to +0.08 Å for Ga–Te (2.63 to 2.64 Å long) and −0.09 Å for Au–Te (2.73 Å long).", "With a least direct gap of only 0.29 eV in r²SCAN+rVV10, the Raman strengths are rough, and in our test a gap of 1.2 eV gave ZnO the wrong strongest line. They grow fast as a gap narrows, so any error in the gap shows in them, and a laser of 2.33 eV that is near the real gap, or above it, gives other strengths, by resonance.", "Polar modes are given at their transverse frequencies, with only the Raman area that is scattered within about 15 cm⁻¹ of those. Their longitudinal and oblique waves scatter at other frequencies, up to 213 cm⁻¹, and are left out of the lines, the total and the shares."]}, "run_times": {"this_property": ["r²SCAN+rVV10 finite-difference Γ-point phonons with their ground state, 2 runs (8 atoms): 57 s (144 k-points) and 4.1 min (800 k-points) on 16 vCPUs (AMD EPYC).", "r²SCAN DFPT permittivity and Born charges with their ground state (8 atoms, 144 k-points, further k-points of its own for the field's response): 2.1 min on 16 vCPUs (AMD EPYC).", "r²SCAN DFPT Raman tensors and χ⁽²⁾ with their ground state (8 atoms, 4×4×4 k-mesh, 7×7×7 k-mesh for the density and further k-points of its own for the field's response): 32 min on 16 vCPUs (Intel Xeon).", "Together these used 10 vCPU-hours."]}}